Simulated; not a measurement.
{"property": "XPS core-level shifts at a defect", "host": "4H-SiC", "formula": "SiC", "space_group": "P6_3mc", "defect": "Si on a site of C next to Si on a site of C", "symbol": "Si_C–Si_C(0)", "charge": 0, "series": ["Core-level shifts of the host's atoms around native defects in 4H-SiC"], "method": "Every value is calculated by DFT, and not measured, in the plane-wave PAW program VASP 6.6.1. The cell has 160 sites, on a lattice from r²SCAN in our DFT code, with one mean-value k-point, a cutoff of 410 eV and the PAW files C and Si_GW. The start is the lowest state of this charge in an earlier search of many sites, shapes and spins, in r²SCAN and HSE06. Its relaxation is in the meta-GGA r²SCAN, as a closed shell. That state's bonds, charges and core levels are used to choose at most three atoms, within 5.5 Å of the defect. On that structure, r²SCAN, the screened hybrid HSE06 and the GGA PBEsol give each one's binding energy as the difference of two total energies (ΔSCF), without and with a whole core hole. Its electron leaves the cell, the valence electrons relax, and the atoms and the other core electrons are held. The hole has no spin, and there is no spin–orbit coupling. Such an energy holds a constant of the PAW file, so only its shift is given, from a reference in the same supercell. Our own code aligns each cell with the perfect one by its far atoms' core levels, and takes out the potential of a charged defect's images, as Kumagai and Oba's point charges (Phys. Rev. B 89, 195205) in the crystal's calculated static permittivity. Bader charges are from critic2, with the smooth valence density summed in the whole density's basins, so they can differ from all-electron ones. The warm-ups start from neutral atoms' density, which in a charged cell draws a harmless warning from VASP's mixer (BRMIX).", "definitions": "A positive shift is to a higher binding energy. It's that between two peaks of one sample, with one Fermi level, in the limit of few defects. A defect that moves the Fermi level also moves all the peaks together, which isn't counted. A charged defect's own potential is counted, with no screening by free carriers or by a nearby defect of the other sign. The initial-state part is from the Kohn–Sham core level in the ground state, and the screening part is the rest, which is negative where the electrons screen the hole better than at the reference. The final state is the one that an SCF with a closed shell reached, and there are no satellites, widths or intensities. Few atoms lie beside a dilute defect, so a shift doesn't show that its peak could be seen. A small v is a vacancy.", "lab_check": "This method missed its lab check, whose mark was a mean miss of 25%. On 36 shifts of a host's atom with one or two known bonds changed, r²SCAN's mean miss was 0.63 eV, or 56% of the measured shifts' mean size (59% in HSE06 and 52% in PBEsol). Of the 34 that were measured at 0.3 eV or more, it gave 33 the right sign and 1 almost no shift, but it gave the smaller shift of Si–H in silicon the wrong sign. All are lines of O, C, Si, Ge or As, so no metal's line was checked, and none was measured at a lone defect in a bulk crystal. They are of the same bond at a surface, at an interface or in a film, where its strain, screening and charge differ. Our shift was too large in 13 of the 14 where our defect was charged (mostly O–H), and too small in 15 of the 22 where it was neutral. On 6 shifts between two forms of a guest, mostly in heavily doped or implanted samples, r²SCAN's mean miss was 2.55 eV (89%), with every sign right. Most of that miss is from two shifts in SiO₂ between forms of opposite charge, which it made about 2.5 times too large.", "known_error": "In our tests in r²SCAN, a cell about twice as large moved 35 shifts at 16 charged defects by a mean 0.02 eV (1.5% of their mean size) and at most 0.08, and 12 shifts at 6 neutral ones by a mean 0.04 eV (6%) and at most 0.15, at a deep defect in silicon. A cutoff of 600 eV with harder PAW files for the light elements moved 20 shifts by a mean 0.01 eV (0.7%). Like atoms' core levels in the perfect cells differ by up to 0.04 eV, and mostly by under 0.01, so a shift of under 0.1 eV means little. Searching 61 defects again, with three times the random moves, found a lower state at 7 of their 183 stable charges (4%).", "notes": ["In our tests on a few gas molecules, the frozen core of this PAW file for Si made Si 2p shifts about 10% larger than all-electron ΔSCF's in PySCF with bonds to F or Cl, and about 20% with bonds to O."], "lines": [{"line": "Si 2p", "atom": "Si2", "which": "part of the defect itself, on no site of Si's own or sharing one", "neighbours_in_r²SCAN": "4 Si at 2.14 to 2.16 Å", "against": "the mean line of Si's sites in the perfect crystal", "shift_eV": {"r²SCAN": -3.06, "HSE06": -3.01, "PBEsol": -2.75}, "agreement_between_methods": "The three methods agree on the sign. They span 0.31 eV, or 11% of their mean size.", "parts_in_r²SCAN_eV": {"initial_state": -2.71, "screening": -0.35}, "alignment_and_images_included_in_r²SCAN_eV": 0.12, "reference_sites_in_r²SCAN": [{"share": 0.5, "neighbours": "4 C at 1.88 to 1.89 Å", "Bader_charge_e": 2.74, "shift_from_the_mean_eV": -0.02}, {"share": 0.5, "neighbours": "4 C at 1.89 to 1.90 Å", "Bader_charge_e": 2.73, "shift_from_the_mean_eV": 0.02}]}, {"line": "C 1s", "atom": "C17", "which": "of the C at and around the defect, the one with the largest initial-state shift, which is on or near a site of its own, 5.4 Å from the nearest part of the defect", "neighbours_in_r²SCAN": "4 Si at 1.86 to 1.89 Å", "against": "the line of C on the same kind of site in the perfect crystal", "shift_eV": {"r²SCAN": -0.13, "HSE06": -0.13, "PBEsol": -0.13}, "shift_from_the_mean_line_of_all_its_sites_eV": {"r²SCAN": -0.1, "HSE06": -0.11, "PBEsol": -0.1}, "agreement_between_methods": "The three methods agree on the sign. They span 0.00 eV, or 0% of their mean size.", "parts_in_r²SCAN_eV": {"initial_state": -0.16, "screening": 0.03}, "alignment_and_images_included_in_r²SCAN_eV": 0.12, "reference_sites_in_r²SCAN": [{"share": 0.5, "neighbours": "4 Si at 1.88 to 1.90 Å", "Bader_charge_e": -2.73, "shift_from_the_mean_eV": -0.03}, {"is_this_atom's": true, "share": 0.5, "neighbours": "4 Si at 1.89 Å", "Bader_charge_e": -2.73, "shift_from_the_mean_eV": 0.03}]}], "structure_in_r²SCAN": {"shape": "One Si lies on a 4-fold site of C, with 4 Si at 2.15 to 2.16 Å. One Si lies on a 4-fold site of C, with 4 Si at 2.14 to 2.16 Å. Those two atoms are 3.07 Å apart. The site of C that holds Si is of kind 2 of 2, which has 4 Si at 1.89 Å in the perfect crystal. The site of C that holds Si is of kind 1 of 2, which has 4 Si at 1.88 to 1.90 Å in the perfect crystal.", "largest_force_eV_per_Å": 0.03, "triplet_above_the_closed_shell_at_this_structure_and_k_point_eV": 2.22, "nearest_and_most_shifted_atoms": {"columns": "atom, x, y and z (Å from the defect's middle), and initial-state shift (eV; C 1s and Si 2p) from its own site in the perfect crystal, or for one of the defect's own atoms from its reference", "rows": ["Si1 -0.004 -0.874 -1.264 -2.69", "Si2 0.004 0.874 1.264 -2.71", "Si3 -1.742 1.883 1.993 -0.56", "Si4 0.000 1.234 -0.863 -1.14", "Si5 1.749 1.895 1.991 -0.54", "Si6 -0.001 -0.906 -3.414 -0.54", "Si7 -0.002 -1.164 1.958 -0.44", "Si8 1.746 -1.889 -0.525 -0.55", "Si9 -1.754 -1.898 -0.529 -0.52", "C10 -0.001 -0.936 3.832 +0.11", "C11 1.565 -3.599 -1.259 +0.00", "C12 1.577 0.019 -3.834 +0.02", "C13 -1.576 3.597 1.265 +0.01", "C14 -3.154 -0.886 -1.258 +0.05", "C15 -1.580 0.016 -3.845 +0.00", "C16 3.157 0.888 1.275 +0.06", "C17 -3.093 4.456 -1.271 -0.16"]}, "primitive_cell_Å": ["3.0779 0.0000 0.0000", "-1.5390 2.6655 0.0000", "0.0000 0.0000 10.0772"], "supercell_matrix": [[0, 4, 0], [2, -1, -1], [-5, -2, 0]], "nearest_image_Å": 12.3}, "run_times": ["r²SCAN relaxation in VASP, with core levels and a triplet's single point (160 atoms): 356 s on 16 vCPUs (Intel Xeon).", "r²SCAN relaxation of the perfect cell in VASP, with core levels and Bader charges (160 atoms): 369 s on 16 vCPUs (AMD EPYC).", "r²SCAN single point in VASP, and its Bader charges in critic2, 2 runs (160 atoms): 195 to 228 s each on 16 vCPUs (AMD EPYC).", "r²SCAN single points without a core hole and with each, in VASP, from a semilocal warm-up, 3 runs (160 atoms): 300 to 752 s each on 16 vCPUs (AMD EPYC).", "HSE06 single point without a core hole, in VASP, from a semilocal warm-up, 2 runs (160 atoms): 651 to 657 s each on 16 vCPUs (AMD EPYC, Intel Xeon).", "HSE06 single point with a core hole, in VASP, from a semilocal warm-up, 6 runs (160 atoms): 397 to 755 s each on 16 vCPUs (AMD EPYC).", "PBEsol single points without a core hole and with each, in VASP, from a semilocal warm-up, 3 runs (160 atoms): 191 to 361 s each on 16 vCPUs (AMD EPYC).", "PBEsol single point without a core hole, in VASP, from a semilocal warm-up (160 atoms): 72 s on 16 vCPUs (AMD EPYC)."]}